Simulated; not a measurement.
{"material": "amorphous Ta₆₁La₂₅Si₁₄ oxide", "family": "optical oxide films and glasses", "design": {"base": "Ta", "second": "Si", "second_percent": 14, "third": "La", "third_percent": 25, "fourth": null, "fourth_percent": 0}, "nominal_atomic_percent": {"La": 7.86, "O": 68.55, "Si": 4.4, "Ta": 19.18}, "method": "One cell of this glass, which learned potentials quenched from the melt and DFT then relaxed. One cell's values scatter about the glass's. Springs kept the hot anions from pairing. So fast a quench leaves more disorder than a real glass has, and the composition may really crystallise or unmix. VASP then calculated the cells in r²SCAN+rVV10 at one k-point, without spin. A cell counts as relaxed if no force is over 0.15 eV/Å. A learned potential proposes how the ions follow a strain or a field, and directions in which it slides are pinned. That can leave one cell's modulus a fifth too high. The moduli are Voigt's averages, an upper bound. Neighbours are counted within 1.32 times the cation's usual distance to its three nearest anions, and their means are over the cations. The mean bond length averages each kind of bond's median. The formation energy is from the elements' crystals and molecules, whose runs had their own cutoff and k-meshes, with no correction. The electrons' responses are plain r²SCAN's. The spectrum is of independent electrons on a finer mesh, with the empty bands raised by HSE06's shift. Tauc's line is fitted where α is 30,000 to 200,000 per cm, and no gap is given where it ends well below the cells' lowest transitions. The index is at 633 nm, from ε∞ in a finite field, with that spectrum's dispersion.", "check_against_measurements": {"summary": "Against measurements on dense films and bulk glasses of oxides and oxynitrides, this method's mean error, and its root-mean-square error in a change, were: density 1% low and 5% (45 cases); Young's modulus 18% low and 21% (29 cases); index 1% high and 3% (34 cases); dielectric constant κ 3% low and 37% (76 cases); Tauc gap 13% low and 23% (31 cases, and 1 with no value). Over amorphous materials of all sorts, they were 1% high and 2% for 50 bond lengths, and 1% high and 13% for 53 coordination numbers. No formation energy or thermal conductivity was compared.", "properties": {"density": {"bar": "met", "least_change_taken_as_resolved": "12%"}, "Young's modulus": {"bar": "missed, with an error in a change of 21% (23% among films), against a bar of 11% and 64% for predicting no change", "least_change_taken_as_resolved": "26%"}, "refractive index": {"bar": "missed, with an error in a change of 4.1% among films, against a bar of 3.5% and 19% for predicting no change", "least_change_taken_as_resolved": "7%"}, "dielectric constant κ": {"bar": "missed, with an error in a change of 37% (45% among films), against a bar of 15% and 90% for predicting no change", "least_change_taken_as_resolved": "57%"}, "Tauc gap": {"bar": "missed, with an error in a change of 23%, against a bar of 9% and 39% for predicting no change", "least_change_taken_as_resolved": "26%"}, "mean bond length": {"bar": "missed, with an error in a change of 2.7% among films, against a bar of 2% and 22% for predicting no change", "least_change_taken_as_resolved": "4%"}, "mean coordination number": {"bar": "missed, with an error in a change of 13% (15% among films), against a bar of 10% and 69% for predicting no change", "least_change_taken_as_resolved": "17%"}}}, "atoms_in_the_cell": {"La": 7, "O": 68, "Si": 5, "Ta": 19}, "density_g_per_cm3": 6.818, "youngs_modulus_gpa": 95.693, "mean_coordination": 5.806, "mean_bond_length_angstrom": 2.092, "formation_energy_ev_per_atom": -3.207, "static_dielectric_constant": 17.935, "refractive_index": 2.026, "tauc_gap_ev": 4.88, "bulk_modulus_gpa": 72.919, "shear_modulus_gpa": 37.343, "electronic_dielectric_constant": 3.961, "hse06_gap_between_levels_at_gamma_ev": 4.682, "failures": [], "structure_from_the_learned_potential": {"cubic_cell_side_angstrom": 11.136, "positions_angstrom": {"La": [[4.352, 3.6, 4.791], [10.266, 6.355, 1.231], [0.369, 8.948, 4.696], [10.462, 2.214, 11.022], [3.0, 0.222, 2.915], [3.688, 6.263, 8.031], [10.056, 1.261, 3.743]], "O": [[9.567, 0.632, 1.506], [1.881, 4.847, 8.314], [10.616, 9.6, 10.662], [10.912, 4.079, 4.0], [7.57, 8.264, 4.31], [3.657, 6.643, 1.853], [1.526, 4.792, 1.451], [3.64, 2.613, 9.289], [9.097, 8.252, 1.705], [6.019, 5.084, 0.495], [4.314, 0.134, 10.456], [6.301, 10.016, 9.39], [1.802, 9.039, 9.723], [10.225, 9.347, 8.162], [7.798, 10.277, 0.243], [8.438, 5.004, 4.858], [8.849, 5.644, 8.016], [8.869, 4.073, 0.43], [9.574, 9.998, 4.289], [0.299, 1.602, 6.482], [11.008, 6.904, 8.528], [10.416, 3.259, 8.508], [3.355, 1.851, 6.6], [9.882, 7.387, 6.01], [2.01, 0.532, 8.408], [3.299, 10.371, 5.529], [7.715, 8.717, 7.082], [6.067, 10.127, 5.571], [5.667, 2.043, 7.935], [0.108, 5.114, 6.411], [5.058, 7.487, 9.947], [6.026, 7.608, 1.445], [1.604, 3.035, 10.665], [6.893, 4.107, 9.268], [0.253, 9.883, 2.011], [6.636, 1.792, 10.469], [1.261, 0.239, 10.789], [4.266, 4.158, 7.139], [10.459, 0.683, 9.001], [7.045, 4.177, 6.792], [8.922, 0.066, 6.563], [3.596, 7.212, 5.739], [7.659, 0.4, 4.11], [1.038, 7.458, 0.827], [3.019, 9.691, 1.311], [7.823, 5.755, 2.471], [0.303, 5.141, 10.415], [1.095, 9.976, 6.952], [8.166, 1.94, 8.467], [2.454, 2.531, 3.888], [3.201, 5.438, 10.618], [4.869, 8.574, 7.483], [5.889, 0.28, 1.713], [4.839, 1.315, 3.991], [4.937, 8.345, 3.854], [10.828, 6.705, 3.604], [0.4, 2.351, 2.098], [8.206, 2.689, 2.67], [6.634, 2.966, 4.665], [9.051, 2.65, 5.826], [5.837, 3.081, 2.083], [2.22, 8.227, 3.608], [8.132, 7.785, 9.427], [1.139, 0.15, 4.563], [5.393, 5.865, 3.887], [3.194, 1.712, 1.151], [2.565, 5.156, 3.992], [6.25, 6.344, 7.995]], "Si": [[1.785, 4.64, 10.962], [7.313, 5.132, 8.061], [4.158, 2.665, 7.785], [7.817, 3.633, 5.505], [6.787, 2.513, 8.996]], "Ta": [[6.442, 1.534, 3.11], [9.744, 1.603, 7.471], [4.798, 6.44, 0.373], [0.662, 10.296, 8.931], [0.081, 4.987, 8.361], [1.877, 0.526, 6.389], [1.317, 3.705, 3.021], [2.828, 1.362, 10.543], [1.407, 9.231, 0.583], [7.43, 4.117, 1.604], [9.524, 9.916, 1.002], [6.155, 0.048, 10.966], [9.412, 7.738, 7.933], [10.174, 5.71, 5.016], [6.575, 7.173, 3.183], [6.473, 8.334, 8.649], [8.0, 10.004, 5.358], [4.556, 9.042, 5.668], [3.403, 6.857, 3.735]]}}, "structure_relaxed_by_dft": {"cubic_cell_side_angstrom": 11.115, "positions_angstrom": {"La": [[4.348, 3.589, 4.786], [10.226, 6.316, 1.215], [0.358, 8.931, 4.68], [10.43, 2.203, 11.0], [3.013, 0.196, 2.927], [3.697, 6.275, 8.014], [10.036, 1.275, 3.743]], "O": [[9.551, 0.622, 1.499], [1.901, 4.829, 8.334], [10.579, 9.562, 10.635], [10.877, 4.049, 4.026], [7.56, 8.247, 4.314], [3.638, 6.624, 1.852], [1.54, 4.768, 1.45], [3.645, 2.619, 9.289], [9.048, 8.207, 1.709], [6.002, 5.087, 0.459], [4.298, 0.127, 10.419], [6.315, 10.024, 9.362], [1.801, 9.01, 9.71], [10.209, 9.338, 8.134], [7.777, 10.249, 0.262], [8.412, 5.026, 4.85], [8.845, 5.637, 8.002], [8.867, 4.056, 0.425], [9.551, 9.978, 4.234], [0.306, 1.612, 6.461], [11.006, 6.905, 8.511], [10.384, 3.262, 8.462], [3.346, 1.866, 6.597], [9.869, 7.386, 5.995], [2.01, 0.546, 8.402], [3.299, 10.381, 5.521], [7.699, 8.699, 7.075], [6.059, 10.111, 5.559], [5.66, 2.032, 7.928], [0.151, 5.143, 6.398], [5.04, 7.506, 9.923], [6.013, 7.598, 1.441], [1.594, 3.024, 10.634], [6.905, 4.093, 9.26], [0.255, 9.848, 2.011], [6.617, 1.802, 10.487], [1.253, 0.216, 10.78], [4.272, 4.167, 7.133], [10.459, 0.688, 8.985], [7.022, 4.172, 6.78], [8.937, 0.06, 6.54], [3.589, 7.199, 5.739], [7.638, 0.402, 4.121], [1.03, 7.417, 0.816], [3.033, 9.641, 1.295], [7.788, 5.717, 2.451], [0.291, 5.126, 10.4], [1.118, 9.951, 6.95], [8.155, 1.902, 8.473], [2.456, 2.514, 3.874], [3.193, 5.439, 10.597], [4.868, 8.571, 7.468], [5.868, 0.27, 1.726], [4.828, 1.315, 4.003], [4.94, 8.334, 3.843], [10.821, 6.692, 3.58], [0.377, 2.36, 2.093], [8.164, 2.66, 2.633], [6.626, 2.974, 4.636], [9.027, 2.653, 5.818], [5.783, 3.084, 2.073], [2.239, 8.245, 3.62], [8.123, 7.764, 9.421], [1.131, 0.148, 4.546], [5.368, 5.856, 3.892], [3.179, 1.694, 1.16], [2.537, 5.153, 3.985], [6.245, 6.341, 7.988]], "Si": [[1.781, 4.632, 10.936], [7.304, 5.121, 8.05], [4.158, 2.674, 7.783], [7.797, 3.646, 5.489], [6.781, 2.494, 8.996]], "Ta": [[6.427, 1.536, 3.092], [9.735, 1.616, 7.454], [4.781, 6.449, 0.365], [0.656, 10.274, 8.919], [0.097, 4.989, 8.339], [1.884, 0.531, 6.38], [1.315, 3.702, 3.029], [2.809, 1.36, 10.521], [1.411, 9.193, 0.578], [7.384, 4.096, 1.562], [9.499, 9.879, 1.014], [6.127, 0.042, 10.947], [9.393, 7.722, 7.916], [10.169, 5.696, 4.995], [6.574, 7.157, 3.179], [6.467, 8.33, 8.634], [7.987, 9.994, 5.343], [4.543, 9.032, 5.655], [3.403, 6.846, 3.729]]}}, "run_times": ["melt and quench on the learned potential PET-MAD-S 1.6 (with VASP's single points, to correct its pressure), 6 runs (98 to 102 atoms): 7,527 to 11,047 s each on 4 vCPUs (AMD EPYC).", "r²SCAN+rVV10 relaxation in VASP, 6 runs (98 to 102 atoms): 656 to 4,308 s each on 16 vCPUs (AMD EPYC, Intel Xeon).", "r²SCAN response to a field in VASP, 4 runs (98 to 102 atoms): 2,960 to 3,871 s each on 16 vCPUs (AMD EPYC, Intel Xeon).", "r²SCAN+rVV10 force constants in VASP, 4 runs (98 to 102 atoms): 723 to 1,623 s each on 16 vCPUs (AMD EPYC, Intel Xeon).", "r²SCAN+rVV10 elastic constants in VASP, 6 runs (98 to 102 atoms): 1,771 to 2,412 s each on 16 vCPUs (AMD EPYC, Intel Xeon).", "HSE06 levels in VASP, 4 runs (98 to 102 atoms): 397 to 504 s each on 16 vCPUs (AMD EPYC, Intel Xeon).", "r²SCAN optical spectrum in VASP, 4 runs (98 to 102 atoms): 1,257 to 1,743 s each on 16 vCPUs (AMD EPYC, Intel Xeon)."]}